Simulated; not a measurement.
{"formula": "Am2GeMoO8", "space_group": "I-4", "property": "relaxed structure and formation energy", "method": {"name": "r²SCAN", "program": "dft", "known_error": "On compounds of Pa to Cm in our tests, with or without rVV10, it missed over 50 measured formation enthalpies by 0.07 to 0.08 eV per atom and 147 volumes by 2.2% on average."}, "notes": ["DFT took every step of the relaxation. No distortion of lower symmetry was looked for, except any that an order of spins or orbitals brings, so the crystal may be unstable against one.", "The values with spin–orbit coupling rest on a further run, with no atom moved and the spins started along c. All the others leave it out. With Pa to Cm we haven't tested the coupling's effect on the formation energy against measurement, and it can differ much between functionals and between programs.", "The hull is built from a list of measured and predicted phases of these elements, in the same method. Most of those were relaxed by a learned potential and then loosely by DFT, which in a few left the potential's cell as it was.", "In our tests the cohesive energies of 22 transition metals missed by 0.4 eV per atom on average, and a compound carries its elements' errors in proportion.", "In our tests the cohesive energies of Th to Cm missed by up to 1 eV per atom.", "The density takes Am's mass number as 243.", "A label such as Am1 counts that element's sites, in the structure's order.", "Our list of phases has no other structure of this formula, so none was compared.", "Nearly all the compounds of Am from which the hull is built are copies of like elements' compounds, so a missing competing phase is likelier than usual.", "A partly filled 5f shell has several states in r²SCAN, and a calculation can end in one that is up to 0.1 eV per atom above the lowest, with another gap and another ranking of the magnetic orders. In our tests against measurement, r²SCAN bound trivalent americium too weakly, by about 0.8 eV for each Am atom, and tetravalent by 0.4. So it can make americium divalent where it really isn't.", "The moments on americium are the spins alone, without the orbital moment. In trivalent americium, the usual kind, the orbital moment cancels the spin, so americium may really have no moment.", "Americium has no stable isotope, so this crystal is radioactive.", "With spin–orbit coupling a gap in r²SCAN is usually too narrow, so it needn't be nearer the real one than the gap without.", "r²SCAN can choose the wrong magnetic order, or give one to a crystal that really has none."], "caution": "Some of these results are doubtful; see the notes after them.", "values": {"formation_energy_eV_per_atom": -2.624, "energy_above_hull_meV_per_atom": 0, "cohesive_energy_eV_per_atom": 5.69, "band_gap_eV": 0.33, "gap_is_direct": false, "least_direct_gap_eV": 0.4, "density_g_per_cm3": 8.49, "volume_Å3_per_atom": 12.76, "magnetic_order": "ferromagnetic", "kind_of_order_is_decided_in_this_method": false, "net_moment_μB_per_formula_unit": 12.0, "formation_energy_with_spin_orbit_eV_per_atom": -2.647, "band_gap_with_spin_orbit_eV": 0.0, "dimensions_of_bonding": 3, "is_polar": false, "nearest_neighbours_Å": {"Ge–O": 1.78, "Mo–O": 1.79, "Am–O": 2.42}, "neighbours": {"Am1": "8 O (4 at 2.43 and 4 at 2.44 Å) [AmO₈ triangular dodecahedron]", "Am2": "8 O (4 at 2.42 and 4 at 2.45 Å) [AmO₈ triangular dodecahedron]", "Ge": "4 O at 1.78 Å [GeO₄ tetrahedron]", "Mo": "4 O at 1.79 Å [MoO₄ tetrahedron, angles 106 to 117°]", "O1": "1 Mo at 1.79 Å and 2 Am at 2.42 and 2.43 Å", "O2": "1 Ge at 1.78 Å and 2 Am at 2.44 and 2.45 Å"}, "shortest_distances_of_other_pairs_Å": {"Am–Ge": 3.68, "Am–Mo": 3.68, "Am–Am": 3.84, "Ge–Mo": 3.84}, "lowest_mixture_of_other_formulas": [{"formula": "Am2MoO6", "space_group": "C2/c", "share_of_atoms": 0.75, "formation_energy_eV_per_atom": -2.884, "structure_is_by_analogy": true}, {"formula": "GeO2", "space_group": "P4_2/mnm", "share_of_atoms": 0.25, "formation_energy_eV_per_atom": -1.818, "structure_is_from": "the Materials Project"}], "energy_above_that_mixture_meV_per_atom": -6}, "structure": {"cell": {"a": 5.207, "c": 11.297}, "sites": [["Am", "2a", 0, 0, 0], ["Am", "2c", 0, 0.5, 0.25], ["Ge", "2b", 0, 0, 0.5], ["Mo", "2d", 0, 0.5, 0.75], ["O", "8g", 0.1504, 0.2487, 0.8323], ["O", "8g", 0.161, 0.7635, 0.4134]], "relaxed_in": "r²SCAN", "before_relaxation": {"source": "a guess, made by putting other elements into another crystal's structure, with its cell estimated from like compounds, by learned potentials and a fit to DFT's volumes", "space_group": "I-4", "cell": {"a": 5.228, "c": 11.392}, "sites": [["Am", "2a", 0, 0, 0], ["Am", "2c", 0, 0.5, 0.25], ["Ge", "2b", 0, 0, 0.5], ["Mo", "2d", 0, 0.5, 0.75], ["O", "8g", 0.1507, 0.2465, 0.8303], ["O", "8g", 0.1603, 0.7631, 0.4153]]}}, "notes_on_the_results": {"notes": ["Another state ties with parallel spins, which are shown by convention.", "The lowest orders that were compared lie within 1 meV per magnetic atom of each other, so in this method the crystal would order only below about 10 K, if at all, unless other pairs of spins couple more strongly.", "Through its 8 O, each Am shares edges with 4 Am, and corners with 4 Ge and 4 Mo. Through its 4 O, Ge shares corners with 8 Am. Through its 4 O, Mo shares corners with 8 Am.", "The formation energy is relative to distorted double hcp Am (antiferromagnetic in r²SCAN, unlike the real metal), diamond Ge, bcc Mo and O₂ molecules.", "The relaxed crystal is itself among the listed phases, one built by analogy with a form of Gd₂GeMoO₈.", "The magnetic order is undecided, since the lowest states are too close to rank with confidence.", "The gap depends on the order: in r²SCAN and on the same k-points, another state, with opposed spins and no net moment, has a gap that is 0.28 eV wider.", "The band gap is indirect, from the zone-boundary point k = (0, 0, 1) to Γ. Both edges of the gap belong to the majority spin. The least direct gap within one spin lies at Γ. r²SCAN puts the filled 5f levels of americium too high and the empty ones too low, so the real gap may be much wider than r²SCAN's, as it was by 1.5 to 2 eV in our tests of three dioxides. Here k is in the reciprocal axes of the conventional cell.", "With spin–orbit coupling it has no gap, as the valence and conduction bands, of both spins together, overlap by at least 0.03 eV."]}, "run_times": {"relaxation_and_ground_state": ["r²SCAN single point, 6 runs (12 atoms, spin-polarised): from 36 s (128 k-points, light settings) to 97 s (256 k-points) on 4 vCPUs (Intel Xeon), summing to 6.0 min.", "r²SCAN single point, 6 runs (spin-polarised): from 24 s (24 atoms, 64 k-points, light settings) to 3.7 min (24 atoms, 128 k-points) on 16 vCPUs, summing to 6.7 min.", "r²SCAN relaxation (12 atoms, 128 k-points, spin-polarised, 6 steps): 53 s on 16 vCPUs (Intel Xeon).", "r²SCAN single point with band energies, 2 runs (12 atoms, 256 k-points, spin-polarised): 21 s (bands at 6 k-points) and 53 s (bands at 126 k-points) on 16 vCPUs.", "r²SCAN single point with band energies (12 atoms, 75 k-points, bands at 14 k-points, spin-polarised): 49 s on 4 vCPUs (Intel Xeon).", "r²SCAN+SOC single point with band energies (12 atoms, 75 k-points, bands at 14 k-points): 80 s on 16 vCPUs (Intel Xeon).", "Together these used 3.2 vCPU-hours."]}}